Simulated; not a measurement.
{"formula": "Zr3AgO", "space_group": "Pm-3m", "property": "electric field gradients and quadrupole couplings", "method": {"name": "r²SCAN", "program": "dft", "known_error": "In our tests on 74 crystals, none a known magnet or with a U, 83 quadrupole couplings lay typically 10% from the measured ones, but small ones can be far off, and in four salts with nearly degenerate d orbitals Fe's Mössbauer splittings were mostly 1.6 to 3 times too large."}, "notes": ["The gradients are for atoms at rest. Vzz is the tensor's principal value of largest size. A coupling is the size of eQVzz/h, for the isotope's tabulated quadrupole moment Q (Stone, IAEA, INDC(NDS)-0833, 2021).", "The gradients are those of the magnetic state, whose order, uneven filling of the orbitals or slight distortion can give a site a gradient or an asymmetry that the structure's symmetry forbids. Where it makes a site's atoms differ, the largest is given. An NQR line leaves out the hyperfine field of that order, which would split it."], "caution": "The crystal's structure or ground state is in some doubt; see the notes after the results.", "structure": {"cell": {"a": 4.448}, "sites": [["Zr", "3c", 0, 0.5, 0.5], ["Ag", "1a", 0, 0, 0], ["O", "1b", 0.5, 0.5, 0.5]], "relaxed_in": "r²SCAN", "starting_structure": "a calculated one from the Alexandria database"}, "values": {"sites": {"Zr": {"Vzz_1e21_V_per_m2": -1.52, "asymmetry": 0.0, "Vzz_axis": "along ⟨100⟩ (towards a neighbouring O)", "isotope": "91Zr", "quadrupole_coupling_size_MHz": 6.47, "highest_NQR_line_MHz": 1.94}, "Ag": {"Vzz_1e21_V_per_m2": 0.0}, "O": {"Vzz_1e21_V_per_m2": 0.0}}}, "ground_state": {"method": "r²SCAN", "program": "dft", "energy_above_hull_meV_per_atom": 128, "magnetic_order": "ferromagnetic", "kind_of_order_is_decided_in_this_method": false}, "notes_on_the_results": {"notes": ["Among the atoms of Zr, Vzz lies along 3 different directions.", "The remaining notes are on the crystal's structure and ground state.", "The magnetic order is undecided, since the lowest states are too close to rank with confidence. DFT often gives a metal weak moments that the real one lacks, so this one's may not be real."]}, "run_times": {"this_property": ["r²SCAN single point with electric field gradients, 2 runs (5 atoms, spin-polarised): 38 s (2,000 k-points) and 79 s (4,394 k-points) on 4 vCPUs (Intel Xeon)."]}}